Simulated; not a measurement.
{"formula": "La6NiAg", "space_group": "I4/mmm", "property": "orbital make-up of the electronic states", "method": {"name": "r²SCAN, with Löwdin's projections of the states", "program": "our DFT code", "known_error": "In our tests on 61 crystals, our DFT code and VASP agreed within 0.05 eV on a centre and 1 point on a share nine times in ten, but another choice of orbitals often changes a share by 10 to 60% of itself, and typically moves a centre by 0.1 eV, or by 0.3 for an early metal's d and 0.7 for a metal's p."}, "notes": ["Our DFT code projects the states on free atoms' orbitals, made orthogonal by Löwdin's method, and our own script averages over energy, so counts and shares are approximate.", "A shell's centre is the mean energy of the middle 80% of its filled states, over all its element's atoms, and its marks are the means around their 10% and 90% points. Its count includes its share of the bonds, so a formally empty shell has one too.", "Energies are from the Fermi level, and states are counted down to −12 eV, or −17 for La 5d. A shell may have gaps between its marks, so its centre is a mean and needn't be a level. Weight in a distant band can pull a mark far out, and the centre too.", "Densities of states are of both spins, and are converged to about 5%, except beside narrow peaks and in dips. Those at the Fermi level are averaged over about 0.1 eV, so beside a steep edge they take in its tail.", "The rest of the states lies in shells that aren't named, such as most elements' outer s, or in no orbital, as between the atoms. Most metals' empty p shells aren't projected on, so their neighbours' counts and shares take in part of that weight.", "The d shell of La is wide enough to take in part of the neighbours' states, so its weight in the filled states and at the Fermi level can be too high.", "The f shell of La is empty in the free atom, so its count is mixed in from other states, and its weight in the filled states and at the Fermi level depends much on the projection.", "The remaining notes are on the crystal's structure and ground state.", "r²SCAN can give a metal moments that are too large, or that the real one lacks, and can choose the wrong order."], "structure": {"cell": {"a": 5.324, "c": 17.857}, "sites": [["La", "4e", 0, 0, 0.2504], ["La", "8g", 0, 0.5, 0.0994], ["Ni", "2a", 0, 0, 0], ["Ag", "2b", 0, 0, 0.5]], "relaxed_in": "r²SCAN", "starting_structure": "a calculated one from the Alexandria database"}, "values": {"filled_shells": {"La 5d": {"electrons_per_atom": 2.3, "centre_eV": -1.14, "lower_mark_eV": -2.9, "upper_mark_eV": -0.3}, "La 4f": {"electrons_per_atom": 0.1, "centre_eV": -0.85, "lower_mark_eV": -2.7, "upper_mark_eV": -0.1}, "Ni 3d": {"electrons_per_atom": 8.8, "centre_eV": -1.58, "lower_mark_eV": -2.0, "upper_mark_eV": -0.9}, "Ag 4d": {"electrons_per_atom": 9.7, "centre_eV": -5.29, "lower_mark_eV": -5.4, "upper_mark_eV": -5.2}}, "states_at_the_fermi_level_per_eV_per_atom": 1.13, "mean_states_per_eV_per_atom_in_ranges_from_the_fermi_level": {"−1.5 to 0 eV": 1.31, "−0.3 to 0 eV": 0.88, "0 to 0.3 eV": 0.99, "0 to 1.5 eV": 1.36}, "shares_at_the_fermi_level_percent": {"La 5d": 68, "Ni 3d": 8, "La 4f": 8, "Ag 4d": 1, "the rest": 15}, "states_at_the_fermi_level_per_eV_per_atom_of_its_element": {"La 5d": 1.03, "La 4f": 0.12, "Ni 3d": 0.72, "Ag 4d": 0.077}}, "ground_state": {"method": "r²SCAN", "program": "our DFT code", "energy_above_hull_meV_per_atom": 60, "magnetic_order": "antiferromagnetic"}, "notes_on_the_results": {"notes": ["Within 1.5 eV of the Fermi level the density of states, per eV and atom and averaged over about 0.1 eV, is highest (2.26) at the lower end of that range. Within 1.5 eV of the Fermi level it is lowest (0.80) at −0.20 eV.", "The remaining notes are on the crystal's structure and ground state.", "The crystal's relaxation began in space group C2/m with 8 atoms in the primitive cell, and ended within 0.03 Å of the higher symmetry of space group I4/mmm."]}, "run_times": {"this_property": ["Our DFT code, r²SCAN single point with density of states (16 atoms, 147 k-points, 676-point k-mesh for the density of states, spin-polarised): 95 s on 16 vCPUs (AMD EPYC)."]}}